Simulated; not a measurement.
{"formula": "SrHfO3", "space_group": "Pnma", "property": "barrier to an ion's migration", "of": {"ion": "O", "charge": -2, "mechanism": "vacancy", "path": "the easiest that leads in all three directions"}, "method": {"name": "r²SCAN in a supercell, on paths from nudged elastic bands in the learned potential PET-MAD", "program": "The DFT code, with UPET 0.3.1 and ASE 3.30 for the paths", "known_error": "For doubly charged ions in crystals without moments we have compared only four barriers with measurements, which plain r²SCAN missed by 0.1 to 0.3 eV, three of them too low."}, "notes": ["The barrier is the least energy, above the lowest form of one isolated vacancy, at which the hops that were found join into one network in three directions. The energy to make the vacancy, its binding to other defects, and zero-point motion are left out.", "The supercell has 80 atoms and repeats every 11.5 Å, with the crystal's lattice held. The vacancy is made by removing O²⁻, against a uniform background charge, so no polaron goes with it.", "An element's sites are numbered in the order in which the structure lists them.", "Fixed settings of the search for hops, unless a run says otherwise: BFGS relaxes the defect's forms to 0.015 eV/Å or for 150 steps, whichever comes first. A band starts with 5 to 9 images between its ends, and has springs of 1 eV/Å² and the improved tangent. FIRE moves it to 0.3 eV/Å or for 25 steps, and then, with its top image climbing and looser limits for the others, to 0.04 eV/Å or for 80 steps. A band that passes a resting place is split there. A top image that hasn't settled is then moved on its own, by BFGS. A hop is given up if its ends relax to other places, if over 0.12 eV/Å is left on its top image, or if an atom jumps over 2.2 Å between images. In a larger cell BFGS relaxes each form and saddle to 0.01 eV/Å or for 110 steps, with a saddle kept from moving along its band. Any band still running 120 minutes into the search is stopped, and so is any relaxation at 180 minutes.", "Fixed settings of DFT's correction of a hop: it takes up to 10 quasi-Newton steps, which start from the potential's force constants and move no atom over 0.2 Å. They end once the next is predicted to change the energy by under 0.02 eV, or 0.06 after the last that is allowed, and that change is added. A saddle whose first forces reach 0.15 eV/Å (rms) is also tested by a step off it, if any step is left.", "The values leave out spin–orbit coupling.", "The remaining notes are on the crystal's structure and ground state.", "The gap in r²SCAN is typically 20 to 30% too narrow, by our tests.", "With spin–orbit coupling a gap in r²SCAN is usually too narrow, so it needn't be nearer the real one than the gap without."], "caution": "Some of these results are doubtful; see the notes after them.", "values": {"barrier_in_all_three_directions_eV": 0.71, "hops_calculated_in_DFT": [{"between": "O1 and O2", "length_Å": 2.93, "direction": "along ⟨221⟩", "saddle_above_the_lowest_form_eV": 0.65}, {"between": "O2 and O2", "length_Å": 2.97, "saddle_above_the_lowest_form_eV": 0.66}, {"between": "O1 and O2", "length_Å": 2.96, "saddle_above_the_lowest_form_eV": 0.71}, {"between": "O2 and O2", "length_Å": 2.92, "direction": "in the ac plane", "saddle_above_the_lowest_form_eV": 0.71}, {"between": "O1 and O2", "length_Å": 2.92, "saddle_above_the_lowest_form_eV": 0.73}, {"between": "O1 and O2", "length_Å": 2.97, "saddle_above_the_lowest_form_eV": 0.75}], "energy_above_the_lowest_form_eV": {"O1": 0.0, "O2": 0.01}, "neighbours_of_the_moving_ion": {"at_the_limiting_saddle": "1 Hf at 1.95 Å and 2 Sr at 2.37 to 2.44 Å", "nearest_other_atom_there": "O at 2.81 Å", "nearest_Hf_there_had_they_not_moved": "1.83 Å", "nearest_Hf_when_it_is_on_its_lattice_site": "2 at 2.08 Å"}, "by_the_learned_potential_alone": {"barrier_in_all_three_directions_without_size_correction_eV": 0.94, "energies_along_the_limiting_hop_without_size_correction_eV": [0.01, 0.19, 0.53, 0.95, 0.58, 0.26, 0.0], "limiting_hop_bows_by_Å": 0.3}}, "structure": {"cell": {"a": 5.798, "b": 8.164, "c": 5.768}, "sites": [["Sr", "4c", 0.0264, 0.25, 0.4943], ["Hf", "4a", 0, 0, 0], ["O", "4c", 0.4849, 0.25, 0.5694], ["O", "8d", 0.2176, 0.5365, 0.7175]], "relaxed_in": "r²SCAN", "starting_structure": "a calculated one from the Materials Project"}, "ground_state": {"method": "r²SCAN", "program": "dft", "energy_above_hull_meV_per_atom": 0, "magnetic_order": "none"}, "notes_on_the_results": {"notes": ["The potential's own values and the neighbours at the saddle come from structures that the learned potential PET-MAD relaxed and DFT didn't. The potential was trained on r²SCAN, and has no notion of charge.", "As the potential relaxes it in this supercell, without DFT, the vacancy is lowest at O2. It is as low at O1.", "For the limiting saddle and 2 of the other saddles, DFT's energy is that of a structure which the potential relaxed and DFT didn't, since DFT's forces on it were already small.", "The barrier isn't corrected for the strain between the defect and its periodic copies, which is often worth 0.1 eV. The potential's correction, from a cell of 320 atoms (16.4 Å), wasn't applied, since the potential is too far from r²SCAN here. By a sum over point charges, the charge's interaction with its copies makes the barrier too high by about 0.5 eV divided by the static permittivity, which wasn't calculated.", "On the potential's vacancy and saddle, r²SCAN found forces of 0.74 eV/Å (rms). Relaxing the vacancy in r²SCAN moved atoms by up to 0.23 Å. That took 4 steps for the vacancy.", "The easiest path, which crosses the crystal in the bc plane, takes 0.66 eV, by a calculation that rests partly on structures which only the potential relaxed.", "In the supercell the potential has 0.89 eV for the saddle that limits its own easiest path, and on the same structures, with no atom moved, a second potential, PET-OMat, has 1.11 eV.", "The search follows a limited number of forms and hops, and can miss a lower path. Of 12 candidate hops, 9 were followed to a saddle."]}, "run_times": {"this_property": ["The learned potential PET-MAD, relaxations and nudged elastic bands for a vacancy's hops (79 atoms, at least 9 paths, minima and saddles relaxed again with 319 atoms): 7.3 min on 16 vCPUs (Intel Xeon).", "The learned potential PET-MAD, finite-difference Hessian to precondition DFT's steps, 8 runs (79 atoms): 74 s to 1.7 min each on 4 vCPUs (AMD EPYC), summing to 12 min.", "r²SCAN single point, 18 runs (79 atoms, 1 k-point, charged cell): 19 to 39 s each on 4 vCPUs (AMD EPYC), summing to 7.5 min.", "Together these used 3.2 vCPU-hours."]}}